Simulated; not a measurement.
{"formula": "TaCoNiRu", "space_group": "Pmmm", "property": "relaxed structure and formation energy", "method": {"name": "r²SCAN", "program": "dft", "known_error": "On magnetic metals in our tests, it missed measured formation enthalpies by 0.08 eV per atom and volumes by 2% on average. Its competing phases and elements may have used any of our builds. Put on one zero, their energies agreed within 0.13 meV per atom in nine of ten, but about one magnetic run in fifty ended in another state."}, "notes": ["A learned potential took the relaxation's first steps, and DFT finished it. No distortion of lower symmetry was looked for, except any that an order of spins or orbitals brings, so the crystal may be unstable against one.", "The values with spin–orbit coupling rest on a further run, with no atom moved and the spins started along c. All the others leave it out.", "The hull is built from a list of measured and predicted phases of these elements, in the same method. Most of those were relaxed by a learned potential and then loosely by DFT, which in a few left the potential's cell as it was.", "In our tests the cohesive energies of 22 transition metals missed by 0.4 eV per atom on average, and a compound carries its elements' errors in proportion.", "The states at the Fermi level are averaged over about 0.1 eV.", "Our list of phases has no other structure of this formula, so none was compared.", "r²SCAN puts the magnetic metals Cr, Fe and Co too low in energy beside many of their compounds, so one that has been made can seem unstable, most of all where that element is among its competing phases. In our tests, the formation energies of CoSb, Co₂P, Zr₂Co, HfCo₂, FeGe, FeSi and Cr₃Si lay about 0.1 to 0.2 eV per atom above measured ones, but those of Pt's alloys with Cr or Fe (CrPt₃, FePt, FePt₃ and Fe₃Pt) lay about as far below.", "r²SCAN can give a metal moments that are too large, or that the real one lacks, and can choose the wrong order."], "structure": {"cell": {"a": 3.773, "b": 3.672, "c": 3.748}, "sites": [["Ta", "1a", 0, 0, 0], ["Co", "1d", 0.5, 0, 0.5], ["Ni", "1g", 0, 0.5, 0.5], ["Ru", "1f", 0.5, 0.5, 0]], "relaxed_in": "r²SCAN", "before_relaxation": {"source": "a calculated one from the Alexandria database", "space_group": "Pmmm", "cell": {"a": 3.718, "b": 3.765, "c": 3.774}, "sites": [["Ta", "1a", 0, 0, 0], ["Co", "1d", 0.5, 0, 0.5], ["Ni", "1g", 0, 0.5, 0.5], ["Ru", "1f", 0.5, 0.5, 0]]}}, "values": {"formation_energy_eV_per_atom": -0.252, "energy_above_hull_meV_per_atom": 31, "cohesive_energy_eV_per_atom": 6.16, "band_gap_eV": 0.0, "states_at_fermi_level_per_eV_per_atom": 0.53, "unenhanced_sommerfeld_coefficient_mJ_per_K2_per_mol_of_atoms": 1.25, "density_g_per_cm3": 12.78, "volume_Å3_per_atom": 12.98, "magnetic_order": "ferromagnetic", "kind_of_order_is_decided_in_this_method": true, "net_moment_μB_per_formula_unit": 1.51, "formation_energy_with_spin_orbit_eV_per_atom": -0.256, "band_gap_with_spin_orbit_eV": 0.0, "states_at_fermi_level_with_spin_orbit_per_eV_per_atom": 0.53, "dimensions_of_bonding": 3, "is_polar": false, "nearest_neighbours_Å": {"Co–Ru": 2.62, "Ta–Ni": 2.62}, "neighbours": {"Ta": "4 Ni at 2.62 Å, 4 Ru at 2.63 Å and 4 Co at 2.66 Å [cuboctahedron]", "Co": "4 Ru at 2.62 Å, 4 Ni at 2.63 Å and 4 Ta at 2.66 Å [cuboctahedron]", "Ni": "4 Ta at 2.62 Å, 4 Co at 2.63 Å and 4 Ru at 2.66 Å [cuboctahedron]", "Ru": "4 Co at 2.62 Å, 4 Ta at 2.63 Å and 4 Ni at 2.66 Å [cuboctahedron]"}, "shortest_distances_of_other_pairs_Å": {"Ta–Ta": 3.67, "Co–Co": 3.67, "Ni–Ni": 3.67, "Ru–Ru": 3.67}, "lowest_mixture_of_other_formulas": [{"formula": "TaNi3", "space_group": "I4/mmm", "share_of_atoms": 0.333, "formation_energy_eV_per_atom": -0.341, "structure_is_from": "the Materials Project"}, {"formula": "Ta3Ru5", "space_group": "Pbam", "share_of_atoms": 0.333, "formation_energy_eV_per_atom": -0.401, "structure_is_by_analogy": true}, {"formula": "Co", "share_of_atoms": 0.25}, {"formula": "TaRu", "space_group": "P2/m", "share_of_atoms": 0.083, "formation_energy_eV_per_atom": -0.429, "structure_is_from": "our own calculations"}], "energy_above_that_mixture_meV_per_atom": 31}, "notes_on_the_results": {"notes": ["The formation energy is relative to bcc Ta, ferromagnetic fcc Co (lower in r²SCAN than its usual form), ferromagnetic fcc Ni and hcp Ru."]}, "run_times": {"relaxation_and_ground_state": ["The learned potential PET-OMat, first guess at the structure, which DFT may not use (4 atoms): 9 s on 4 vCPUs (AMD EPYC).", "r²SCAN single point, 17 runs: from 6 s (4 atoms, 588 k-points, light settings) to 23 s (8 atoms, 294 k-points, spin-polarised, light settings) on 4 vCPUs, summing to 3.1 min.", "r²SCAN single point, 4 runs (spin-polarised): from 7 s (16 atoms, 160 k-points, light settings) to 74 s (16 atoms, 1,014 k-points) on 16 vCPUs, summing to 97 s.", "r²SCAN relaxation, 5 runs (spin-polarised): from 6 s (4 atoms, 686 k-points, 6 steps) to 70 s (16 atoms, 1,014 k-points, 5 steps) on 16 vCPUs (AMD EPYC), summing to 1.9 min.", "r²SCAN single point with band energies (4 atoms, 4,056 k-points, bands at 629 k-points, spin-polarised): 10 s on 16 vCPUs (AMD EPYC).", "r²SCAN single point with density of states (4 atoms, 2,662 k-points, spin-polarised): 14 s on 16 vCPUs (Intel Xeon).", "r²SCAN+SOC single point with density of states (4 atoms, 2,662 k-points): 42 s on 16 vCPUs (Intel Xeon).", "Together these used 86 vCPU-minutes."]}}